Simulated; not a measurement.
{"formula": "Li4CrPo3O12", "space_group": "P2", "property": "relaxed structure and formation energy", "method": {"name": "r²SCAN", "program": "our DFT code", "known_error": "On oxides and halides in our tests, it missed measured formation enthalpies by 0.07 eV per atom and volumes by 1% on average."}, "notes": ["DFT took every step of the relaxation. No distortion of lower symmetry was looked for, except any that an order of spins or orbitals brings, so the crystal may be unstable against one.", "The values with spin–orbit coupling rest on a further run, with no atom moved and the spins started along c. All the others leave it out. In our tests on six compounds, our DFT code and VASP differed by 0.01 eV per atom on average in the coupling's effect on the formation energy.", "The hull is built from a list of measured and predicted phases of these elements, in the same method. Most of those were relaxed by a learned potential and then loosely by DFT, which in a few left the potential's cell as it was.", "In our tests the cohesive energies of 22 transition metals missed by 0.4 eV per atom on average, and a compound carries its elements' errors in proportion.", "Without spin–orbit coupling, which lowers free atoms of Tl, Pb, Bi and Po, the cohesive energy is too high.", "The density takes Po's mass number as 209.", "A label such as Li1 counts that element's sites, in the structure's order.", "Our list of phases has no other structure of this formula, so none was compared.", "Nearly all the compounds of Po from which the hull is built are copies of like elements' compounds, so a missing competing phase is likelier than usual.", "Polonium has no stable isotope, so this crystal is radioactive.", "Its gap is called direct or indirect in the zone of the magnetic cell, which is twice as large as the crystal's primitive cell and folds its bands.", "r²SCAN can choose the wrong magnetic order, or give one to a crystal that really has none."], "caution": "Some of these results are doubtful; see the notes after them.", "values": {"formation_energy_eV_per_atom": -1.424, "energy_above_hull_meV_per_atom": 152, "cohesive_energy_eV_per_atom": 3.94, "band_gap_eV": 0.66, "gap_is_direct": false, "least_direct_gap_eV": 0.69, "density_g_per_cm3": 6.31, "volume_Å3_per_atom": 11.82, "magnetic_order": "antiferromagnetic", "kind_of_order_is_decided_in_this_method": true, "net_moment_μB_per_formula_unit": 0.0, "formation_energy_with_spin_orbit_eV_per_atom": -1.317, "band_gap_with_spin_orbit_eV": 0.64, "dimensions_of_bonding": 3, "is_polar": true, "nearest_neighbours_Å": {"Cr–O": 1.86, "Li–O": 1.9, "Po–O": 2.04}, "neighbours": {"Li1": "6 O (2 at 1.93, 2 at 2.22 and 2 at 2.63 Å, the nearest two 104° apart) [LiO₆ octahedron, uneven bonds, angles 60 to 107°]", "Li2": "6 O (2 at 1.95, 2 at 2.23 and 2 at 2.28 Å, the nearest two 114° apart) [LiO₆ octahedron, uneven bonds, angles 73 to 114°]", "Li3": "4 O (2 at 1.90 and 2 at 2.25 Å, the nearest two 141° apart) [LiO₄, with angles of 93, 103, 133 and 141°]", "Li4": "6 O (2 at 2.03, 2 at 2.19 and 2 at 2.41 Å) [LiO₆ octahedron, uneven bonds, angles 70 to 133°]", "Cr": "6 O (2 at 1.86, 2 at 1.94 and 2 at 1.95 Å) [CrO₆ octahedron, angles 83 to 100°]", "Po1 and Po2": "6 O at 2.04 to 2.09 Å [PoO₆ octahedron, angles 77 to 99°]", "Po3": "6 O (2 at 2.17, 2 at 2.23 and 2 at 2.27 Å) [PoO₆ octahedron, angles 75 to 103°]", "O1": "2 Li at 1.90 and 2.63 Å, 1 Cr at 1.94 Å and 1 Po at 2.07 Å", "O2 and O4": "1 Cr at 1.86 to 1.95 Å, 2 Li at 2.03 to 2.28 Å and 1 Po at 2.08 to 2.09 Å", "O3": "2 Po at 2.04 and 2.27 Å and 2 Li at 2.22 and 2.25 Å", "O5": "1 Li at 1.93 Å and 2 Po at 2.07 and 2.17 Å", "O6": "2 Li at 1.95 and 2.41 Å and 2 Po at 2.04 and 2.23 Å"}, "shortest_distances_of_other_pairs_Å": {"Li–Li": 2.65, "Cr–Po": 3.07, "Li–Cr": 3.14, "Li–Po": 3.19, "Po–Po": 3.28}, "lowest_mixture_of_other_formulas": [{"formula": "PoO2", "space_group": "Pbca", "share_of_atoms": 0.375, "formation_energy_eV_per_atom": -1.09, "structure_is_by_analogy": true}, {"formula": "Li2CrO4", "space_group": "R-3", "share_of_atoms": 0.35, "formation_energy_eV_per_atom": -2.143, "structure_is_from": "the Materials Project"}, {"formula": "Li4PoO5", "space_group": "P-1", "share_of_atoms": 0.25, "formation_energy_eV_per_atom": -1.666, "structure_is_by_analogy": true}, {"formula": "O2", "space_group": "C2/m", "share_of_atoms": 0.025, "formation_energy_eV_per_atom": -0.028, "structure_is_from": "the Materials Project"}], "energy_above_that_mixture_meV_per_atom": 152}, "structure": {"cell": {"a": 4.99, "b": 8.959, "c": 5.297, "beta": 93.68}, "sites": [["Li", "1a", 0, 0, 0], ["Li", "1b", 0, 0.3991, 0.5], ["Li", "1c", 0.5, 0.8175, 0], ["Li", "1d", 0.5, 0.4999, 0.5], ["Cr", "1a", 0, 0.5871, 0], ["Po", "1b", 0, 0.761, 0.5], ["Po", "1c", 0.5, 0.3016, 0], ["Po", "1d", 0.5, 0.0856, 0.5], ["O", "2e", 0.2029, 0.7465, 0.1728], ["O", "2e", 0.2046, 0.5909, 0.6977], ["O", "2e", 0.2346, 0.918, 0.686], ["O", "2e", 0.2404, 0.4532, 0.1604], ["O", "2e", 0.2731, 0.1332, 0.1454], ["O", "2e", 0.2906, 0.2801, 0.6595]], "relaxed_in": "r²SCAN", "before_relaxation": {"source": "a guess, made by putting other elements into another crystal's structure, with its cell estimated from like compounds, by learned potentials and a fit to DFT's volumes", "space_group": "P2", "cell": {"a": 5.243, "b": 9.277, "c": 5.319, "beta": 95.66}, "sites": [["Li", "1a", 0, 0, 0], ["Li", "1b", 0, 0.4114, 0.5], ["Li", "1c", 0.5, 0.8506, 0], ["Li", "1d", 0.5, 0.5228, 0.5], ["Cr", "1a", 0, 0.609, 0], ["Po", "1b", 0, 0.7825, 0.5], ["Po", "1c", 0.5, 0.3119, 0], ["Po", "1d", 0.5, 0.1035, 0.5], ["O", "2e", 0.1996, 0.7838, 0.1851], ["O", "2e", 0.2035, 0.6199, 0.6731], ["O", "2e", 0.2302, 0.9452, 0.6648], ["O", "2e", 0.2618, 0.4548, 0.1601], ["O", "2e", 0.2918, 0.1356, 0.1608], ["O", "2e", 0.2935, 0.2846, 0.6762]]}}, "notes_on_the_results": {"notes": ["Through its 4 to 6 O, each Li shares faces with 0 to 2 Li, edges with 0 to 2 Li, 0 to 2 Cr and 0 to 3 Po, and corners with 0 to 4 Cr and 2 to 6 Po. Through its 6 O, Cr shares edges with 3 Li and 2 Po, and corners with 6 Li and 2 Po. Through its 6 O, Po1 shares edges with 3 Li and 2 Cr, and corners with 6 Li and 2 Po (Po–O–Po 125°). Through its 6 O, Po2 shares edges with 2 Li and 2 Po, and corners with 6 Li and 2 Cr. Through its 6 O, Po3 shares edges with 1 Li and 2 Po, and corners with 8 Li and 2 Po (Po–O–Po 125°).", "The formation energy is relative to bcc Li, antiferromagnetic bcc Cr, simple cubic Po and O₂ molecules.", "The PoO₂ in the mixture lies 73 meV per atom below a measured form, which is in space group Fm-3m (COD 1534201).", "The relaxed crystal is itself among the listed phases, one built by analogy with a form of Li₄CrTe₃O₁₂.", "Spin–orbit coupling changes the gap by at most a third, and on average narrows the direct gaps by under a third of the least one, so the bands are taken not to be inverted by it. Its band edges weren't searched for again with spin–orbit coupling, so its gap with that may be too wide.", "Without a U, the gap in r²SCAN of a compound with moments on an open d shell can be several times too narrow."]}, "run_times": {"relaxation_and_ground_state": ["Our DFT code, r²SCAN single point, 2 runs (20 atoms): 47 s (60 k-points, light settings) and 1.7 min (40 k-points, spin-polarised) on 4 vCPUs (Intel Xeon).", "Our DFT code, r²SCAN single point, 17 runs (spin-polarised): from 12 s (20 atoms, 72 k-points, light settings) to 3.5 min (40 atoms, 90 k-points) on 16 vCPUs, summing to 15 min.", "Our DFT code, r²SCAN relaxation, 3 runs: from 6.1 min (20 atoms, 90 k-points, 24 steps) to 16 min (20 atoms, 144 k-points, spin-polarised, 20 steps) on 16 vCPUs (Intel Xeon), summing to 33 min.", "Our DFT code, r²SCAN single point with band energies, 3 runs (40 atoms, spin-polarised): from 1.9 min (36 k-points, bands at 13 k-points) to 4.9 min (90 k-points, bands at 102 k-points) on 16 vCPUs (Intel Xeon), summing to 11 min.", "Our DFT code, r²SCAN+SOC single point with band energies (40 atoms, 36 k-points, bands at 13 k-points): 12 min on 16 vCPUs (Intel Xeon).", "Together these used 19 vCPU-hours."]}}